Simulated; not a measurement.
{"formula": "InSI", "space_group": "Pmmn", "property": "effective masses", "method": {"name": "r²SCAN+rVV10 without spin–orbit coupling or phonons, as the bare bands' conductivity masses, averaged over each edge's carriers at 300 K", "program": "The DFT code and BoltzTraP2 26.3.1", "known_error": "In our tests against HSE06 with spin–orbit coupling, r²SCAN's mean masses were 8% off for the electrons of 12 semiconductors and 13% off for the holes of nine, which were mostly too light."}, "notes": ["The layers lie in the ab plane.", "A carrier's mass is the harmonic mean over directions.", "The distance to the next band is the least at one k-point, among the states within 0.1 eV of the edge.", "Spin–orbit coupling on its heavy atoms can change the masses markedly.", "Coordinates of k are in the reciprocal axes of the conventional cell.", "The remaining notes are on the crystal's structure and ground state.", "The gap in r²SCAN+rVV10 is typically 20 to 30% too narrow, by our tests.", "With spin–orbit coupling a gap in r²SCAN+rVV10 is usually too narrow, so it needn't be nearer the real one than the gap without."], "values": {"electron_mass_mₑ": 0.53, "electron_masses_by_direction_mₑ": {"along a": 0.27, "along b": 0.62, "along c": 3.5}, "electron_mass_within_layers_mₑ": 0.37, "electron_density_of_states_mass_mₑ": 0.77, "effective_density_of_conduction_states_at_300_K_per_cm3": 1.7e+19, "conduction_bottom_at": "Γ", "distance_to_the_next_conduction_band_eV": 0.39, "hole_mass_mₑ": 0.57, "hole_masses_by_direction_mₑ": {"along a": 0.24, "along c": 1.3, "along b": 4.5}, "hole_mass_within_layers_mₑ": 0.45, "hole_density_of_states_mass_mₑ": 1.1, "effective_density_of_valence_states_at_300_K_per_cm3": 3e+19, "valence_top_at": "zone-boundary point k = (0, 0, 0.5)", "distance_to_the_next_valence_band_eV": 0.14}, "structure": {"origin_choice": 2, "cell": {"a": 3.945, "b": 5.268, "c": 8.884}, "sites": [["In", "2a", 0.25, 0.25, 0.1178], ["S", "2b", 0.25, 0.75, 0.0761], ["I", "2b", 0.25, 0.75, 0.6428]], "relaxed_in": "r²SCAN+rVV10", "starting_structure": "a calculated one from the Alexandria database"}, "ground_state": {"method": "r²SCAN+rVV10", "program": "dft", "energy_above_hull_meV_per_atom": 11, "magnetic_order": "none"}, "run_times": {"this_property": ["r²SCAN+rVV10 single point with band energies (6 atoms, 48 k-points, bands at 64 k-points): 11 s on 4 vCPUs (Intel Xeon).", "r²SCAN+rVV10 single point with band energies, 5 runs (6 atoms, 48 k-points): from 7 s (bands at 248 k-points) to 12 s (bands at 284 k-points) on 16 vCPUs (Intel Xeon), summing to 45 s.", "BoltzTraP2, band interpolation and Boltzmann transport (6 atoms, 6 bands, 814 irreducible k-points): 37 s on 4 vCPUs (AMD EPYC).", "Together these used 15 vCPU-minutes."]}}